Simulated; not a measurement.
{"formula": "LiTl2CuS2", "space_group": "Ibam", "property": "electric field gradients and quadrupole couplings", "method": {"name": "r²SCAN+rVV10", "program": "dft", "known_error": "In our tests on 74 crystals, 83 quadrupole couplings of various elements lay typically 10% from the measured ones, and within 25% four times in five, though small ones can be far off."}, "notes": ["The gradients are for atoms at rest. Vzz is the tensor's principal value of largest size. A coupling is the size of eQVzz/h, for the isotope's tabulated quadrupole moment Q (Stone, IAEA, INDC(NDS)-0833, 2021).", "Spin–orbit coupling is left out, which can move the gradients at and beside Tl. In our tests it moved some heavy elements' by next to nothing, and Bi's in Bi₂Se₃ by over half.", "We haven't compared a gradient at Tl with measurement, so the known error doesn't cover it.", "The remaining notes are on the crystal's structure and ground state.", "r²SCAN+rVV10 puts Cu's and Ag's filled d levels too high, so such a compound's gap is typically 0.6 to 1.1 eV too narrow, and can close.", "With spin–orbit coupling a gap in r²SCAN+rVV10 is usually too narrow, so it needn't be nearer the real one than the gap without."], "caution": "Some of these results are doubtful; see the notes after them.", "values": {"sites": {"Li": {"Vzz_1e21_V_per_m2": 0.019, "asymmetry": 0.94, "isotope": "7Li", "quadrupole_coupling_size_MHz": 0.018, "highest_NQR_line_MHz": 0.01}, "Tl": {"Vzz_1e21_V_per_m2": -1.69, "asymmetry": 0.13}, "Cu": {"Vzz_1e21_V_per_m2": -0.48, "asymmetry": 0.17, "Vzz_axis": "along b", "isotope": "63Cu", "quadrupole_coupling_size_MHz": 2.56, "highest_NQR_line_MHz": 1.29}, "S": {"Vzz_1e21_V_per_m2": -4.3, "asymmetry": 0.69, "isotope": "33S", "quadrupole_coupling_size_MHz": 7.21, "highest_NQR_line_MHz": 3.88}}}, "structure": {"cell": {"a": 5.528, "b": 16.52, "c": 5.466}, "sites": [["Li", "4a", 0, 0, 0.25], ["Tl", "8j", 0.2461, 0.3291, 0], ["Cu", "4b", 0.5, 0, 0.25], ["S", "8j", 0.2474, 0.5849, 0]], "relaxed_in": "r²SCAN+rVV10", "starting_structure": "a calculated one from the Alexandria database"}, "ground_state": {"method": "r²SCAN+rVV10", "program": "dft", "energy_above_hull_meV_per_atom": 21, "magnetic_order": "none"}, "notes_on_the_results": {"notes": ["By Löwdin's projections, Cu's d orbitals hold 9.79 electrons, and dxy + dx²−y² − (dxz + dyz)/2 − dz² is −0.01, with z along the axis of Vzz. These counts move charge from anions to cations, so they compare only between sites with like neighbours, and to about 0.03 electron. A positive imbalance makes Vzz more positive, but uneven p orbitals, which aren't counted, often outweigh it.", "Where the asymmetry is near 1, Vzz's sign and axis say little."]}, "run_times": {"this_property": ["r²SCAN+rVV10 single point with electric field gradients (12 atoms, 147 k-points): 26 s on 4 vCPUs (Intel Xeon).", "r²SCAN+rVV10 single point (12 atoms, 147 k-points): 43 s on 4 vCPUs (Intel Xeon).", "Together these used 4.6 vCPU-minutes."]}}